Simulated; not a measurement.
{"formula": "K2Y2HfSe6", "space_group": "C2/m", "property": "band gap", "method": {"name": "HSE06, without phonons or spin–orbit coupling, but for the values that name the coupling", "program": "dft", "known_error": "In our tests on 150 semiconductors to which it gave 1 to 4 eV, HSE06 missed the measured gap by 0.3 eV on average, and was up to about 1 eV too narrow in ionic ones."}, "notes": ["The change that spin–orbit coupling makes to the gap is from HSE06 made self-consistent with it.", "In our tests on 16 gaps under 4 eV, HSE06 with the coupling was 0.2 eV narrower than measured on average, and it can be 1 eV narrower in an ionic crystal.", "Coordinates of k are in the reciprocal axes of the conventional cell."], "values": {"band_gap_eV": 2.37, "gap_type": "indirect", "valence_top_at": "Γ", "conduction_bottom_at": "zone-boundary point k = (0, 1, 0)", "least_direct_gap_eV": 2.92, "least_direct_gap_at": "zone-boundary point k = (0, 1, 0)", "band_gap_with_spin_orbit_eV": 2.21, "least_direct_gap_with_spin_orbit_eV": 2.9}, "structure": {"cell": {"a": 7.016, "b": 12.061, "c": 8.052, "beta": 107.45}, "sites": [["K", "4g", 0, 0.1714, 0], ["Y", "4h", 0, 0.3331, 0.5], ["Hf", "2c", 0, 0, 0.5], ["Se", "4i", 0.2459, 0, 0.299], ["Se", "8j", 0.2287, 0.1573, 0.7026]], "relaxed_in": "r²SCAN+rVV10", "starting_structure": "a calculated one from the Alexandria database"}, "ground_state": {"method": "r²SCAN+rVV10", "program": "dft", "energy_above_hull_meV_per_atom": 14, "band_gap_eV": 1.9, "band_gap_with_spin_orbit_eV": 1.76, "magnetic_order": "none"}, "run_times": {"this_property": ["HSE06 single point with band energies, 2 runs (11 atoms): 16 s (18 k-points, bands at 1 k-point) and 20 s (30 k-points, bands at 5 k-points) on 16 vCPUs.", "HSE06+SOC single point with band energies (11 atoms, 18 k-points, bands at 1 k-point): 59 s on 32 vCPUs (AMD EPYC).", "Together these used 41 vCPU-minutes."]}}